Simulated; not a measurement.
{"formula": "Rb2KSnBr5", "space_group": "Cmc2_1", "property": "electric field gradients and quadrupole couplings", "method": {"name": "r²SCAN+rVV10", "program": "dft", "known_error": "In our tests on 74 crystals, 83 quadrupole couplings of various elements lay typically 10% from the measured ones, and within 25% four times in five, though small ones can be far off."}, "notes": ["The gradients are for atoms at rest. Vzz is the tensor's principal value of largest size. A coupling is the size of eQVzz/h, for the isotope's tabulated quadrupole moment Q (Stone, IAEA, INDC(NDS)-0833, 2021). A site's number counts its element's sites in the structure's order.", "Spin–orbit coupling is left out, which can move the gradients at and beside Sn. In our tests it moved some heavy elements' by next to nothing, and Bi's in Bi₂Se₃ by over half.", "The remaining notes are on the crystal's structure and ground state.", "The gap of a halide in r²SCAN+rVV10 is typically 25 to 35% too narrow, by our tests.", "With spin–orbit coupling a gap in r²SCAN+rVV10 is usually too narrow, so it needn't be nearer the real one than the gap without."], "caution": "Some of these results are doubtful; see the notes after them.", "structure": {"cell": {"a": 5.481, "b": 18.569, "c": 12.378}, "sites": [["Rb", "4a", 0, 0.1212, 0], ["Rb", "4a", 0, 0.1208, 0.3794], ["K", "4a", 0, 0.2185, 0.6784], ["Sn", "4a", 0, 0.4498, 0.218], ["Br", "4a", 0, 0.0386, 0.6614], ["Br", "4a", 0, 0.3043, 0.0279], ["Br", "4a", 0, 0.3083, 0.337], ["Br", "4a", 0, 0.3868, 0.6853], ["Br", "4a", 0, 0.5019, 0.9281]], "relaxed_in": "r²SCAN+rVV10", "starting_structure": "a calculated one from the Alexandria database"}, "values": {"sites": {"Rb1": {"Vzz_1e21_V_per_m2": 3.59, "asymmetry": 0.24, "isotope": "87Rb", "quadrupole_coupling_size_MHz": 11.6, "highest_NQR_line_MHz": 5.84}, "Rb2": {"Vzz_1e21_V_per_m2": -3.3, "asymmetry": 0.43, "isotope": "87Rb", "quadrupole_coupling_size_MHz": 10.6, "highest_NQR_line_MHz": 5.48}, "K": {"Vzz_1e21_V_per_m2": 1.4, "asymmetry": 0.51, "isotope": "39K", "quadrupole_coupling_size_MHz": 2.04, "highest_NQR_line_MHz": 1.06}, "Sn": {"Vzz_1e21_V_per_m2": 5.66, "asymmetry": 0.51}, "Br1": {"Vzz_1e21_V_per_m2": 15.2, "asymmetry": 0.37, "Vzz_axis": "along a", "isotope": "79Br", "quadrupole_coupling_size_MHz": 114, "highest_NQR_line_MHz": 58.1}, "Br2": {"Vzz_1e21_V_per_m2": -4.52, "asymmetry": 0.31, "Vzz_axis": "at 57° to its shortest bond (to K)", "isotope": "79Br", "quadrupole_coupling_size_MHz": 33.7, "highest_NQR_line_MHz": 17.1}, "Br3": {"Vzz_1e21_V_per_m2": 11.8, "asymmetry": 0.92, "Vzz_axis": "towards a neighbouring Sn", "isotope": "79Br", "quadrupole_coupling_size_MHz": 87.9, "highest_NQR_line_MHz": 49.8}, "Br4": {"Vzz_1e21_V_per_m2": 11.2, "asymmetry": 0.8, "Vzz_axis": "along its bonds to K and Sn", "isotope": "79Br", "quadrupole_coupling_size_MHz": 83.8, "highest_NQR_line_MHz": 46.2}, "Br5": {"Vzz_1e21_V_per_m2": 21.9, "asymmetry": 0.73, "Vzz_axis": "towards a neighbouring Sn", "isotope": "79Br", "quadrupole_coupling_size_MHz": 164, "highest_NQR_line_MHz": 88.8}}}, "ground_state": {"method": "r²SCAN+rVV10", "program": "dft", "energy_above_hull_meV_per_atom": 54, "magnetic_order": "none"}, "notes_on_the_results": {"notes": ["By Löwdin's projections, Br1's p orbital along the axis of Vzz holds 1.65 electrons, and the two across it 1.90 each on average; Br3's p orbital along the axis of Vzz holds 1.77 electrons, and the two across it 1.93 each on average; Br5's p orbital along the axis of Vzz holds 1.66 electrons, and the two across it 1.93 each on average. These counts move charge from anions to cations, so they compare only between sites with like neighbours, and to about 0.03 electron. In our tests such counts followed large changes of a gradient, but not always those of about 10%.", "Where the asymmetry is near 1, Vzz's sign and axis say little.", "The remaining notes are on the crystal's structure and ground state.", "The crystal's relaxation moved far from the starting structure."]}, "run_times": {"this_property": ["r²SCAN+rVV10 single point with electric field gradients (18 atoms, 81 k-points): 19 s on 16 vCPUs (Intel Xeon).", "r²SCAN+rVV10 single point (18 atoms, 81 k-points): 23 s on 16 vCPUs (Intel Xeon).", "Together these used 11 vCPU-minutes."]}}